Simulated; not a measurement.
{"formula": "YbBr3", "space_group": "R-3", "property": "relaxed structure and formation energy", "method": {"name": "r²SCAN+rVV10", "program": "our DFT code", "known_error": "On layered crystals in our tests, it missed measured formation enthalpies by 0.08 eV per atom and volumes by 1.9% on average. Its competing phases and elements may have used any of our builds. Put on one zero, their energies agreed within 0.13 meV per atom in nine of ten, but about one magnetic run in fifty ended in another state."}, "notes": ["The values with spin–orbit coupling rest on a further run, with no atom moved and the spins started along c. All the others leave it out. In our tests on six compounds, our DFT code and VASP differed by 0.01 eV per atom on average in the coupling's effect on the formation energy.", "The hull is built from a list of measured and predicted phases of these elements, in the same method. Most of those were relaxed by a learned potential and then loosely by DFT, which in a few left the potential's cell as it was.", "The formation energy is relative to fcc Yb and solid Br₂.", "r²SCAN binds trivalent Yb too weakly, by about 0.6 eV for each Yb atom beyond its usual error, and divalent YbCl₂ by 0.4, in our tests against measurement. It also puts Yb's filled 4f levels too high, which narrows the gap of a compound of divalent Yb or closes it.", "Its two gaps alone don't show whether spin–orbit coupling has inverted the bands.", "Beside the open 4f shell of trivalent Ce, Eu or Yb, the gap in r²SCAN+rVV10 usually opens at the 4f levels, and was 4 to 8 times too narrow in our tests on five oxides.", "r²SCAN+rVV10 can choose the wrong magnetic order, or give one to a crystal that really has none."], "caution": "Some of these results are doubtful; see the notes after them.", "values": {"formation_energy_eV_per_atom": -1.869, "energy_above_hull_meV_per_atom": 0, "cohesive_energy_eV_per_atom": 3.54, "band_gap_eV": 0.27, "gap_is_direct": false, "least_direct_gap_eV": 0.38, "density_g_per_cm3": 5.25, "volume_Å3_per_atom": 32.62, "magnetic_order": "antiferromagnetic", "kind_of_order_is_decided_in_this_method": false, "net_moment_μB_per_formula_unit": 0.0, "formation_energy_with_spin_orbit_eV_per_atom": -1.888, "band_gap_with_spin_orbit_eV": 0.17, "dimensions_of_bonding": 2, "is_polar": false, "nearest_neighbours_Å": {"Yb–Br": 2.76}, "neighbours": {"Yb": "6 Br at 2.76 Å [YbBr₆ octahedron, angles 86 to 92°]", "Br": "2 Yb at 2.76 Å (94° apart)"}, "lowest_mixture_of_other_formulas": [{"formula": "Yb2Br5", "space_group": "P2_1/m", "share_of_atoms": 0.875, "formation_energy_eV_per_atom": -2.104, "structure_is_by_analogy": true}, {"formula": "Br2", "share_of_atoms": 0.125}], "energy_above_that_mixture_meV_per_atom": -27}, "measured": ["Measured: density 5.1 g/cm³ (FeCl3 type).", "Measured: formation enthalpy -775 kJ/mol (298 K).", "Measured: formation enthalpy -775 kJ/mol, or -2.01 eV/atom (298 K)."], "structure": {"cell": {"a": 6.995, "c": 18.48}, "sites": [["Yb", "6c", 0, 0, 0.1666], ["Br", "18f", -0.0004, 0.344, 0.583]], "relaxed_in": "r²SCAN+rVV10", "before_relaxation": {"source": "a calculated one from the Alexandria database", "space_group": "R-3", "cell": {"a": 7.18, "c": 19.375}, "sites": [["Yb", "6c", 0, 0, 0.1667], ["Br", "18f", 0.0002, 0.3508, 0.582]]}}, "notes_on_the_results": {"notes": ["DFT reaches this structure both by itself and after a learned potential has taken the relaxation's first steps. No distortion of lower symmetry was looked for, except any that an order of spins or orbitals brings, so the crystal may be unstable against one.", "Through its 6 Br, Yb shares edges with 3 Yb.", "The strongest bonds, judged by their lengths, form layers, and the shortest contact between those is Br–Br at 3.85 Å.", "Another structure of this formula, one built by analogy with a form of YBr₃, in space group C2/m, lies 2 meV per atom above the crystal, which counts as a tie, and has nearly the same volume.", "The magnetic order is undecided, since the states that were compared may fill their orbitals differently.", "The band gap is indirect, from Γ to the zone-boundary point k = (0, 0, 1.5). The least direct gap lies at a point near k = (0, 0, 0.98). Here k is in the reciprocal axes of the conventional cell."]}, "run_times": {"relaxation_and_ground_state": ["The learned potential PET-MAD, first guess at the structure, which DFT may not use (8 atoms): 14 s on 4 vCPUs (AMD EPYC).", "Our DFT code, r²SCAN+rVV10 single point, 6 runs (8 atoms): from 14 s (98 k-points, light settings) to 32 s (98 k-points, spin-polarised, light settings) on 4 vCPUs (Intel Xeon), summing to 2.1 min.", "Our DFT code, r²SCAN+rVV10 single point, 8 runs (spin-polarised): from 4 s (8 atoms, 128 k-points, light settings) to 35 s (16 atoms, 64 k-points, light settings) on 16 vCPUs, summing to 2.0 min.", "Our DFT code, r²SCAN+rVV10 relaxation, 4 runs (8 atoms, spin-polarised): from 18 s (4×4×4 k-mesh, 4 steps) to 21 s (162 k-points, 5 steps) on 16 vCPUs (Intel Xeon), summing to 81 s.", "Our DFT code, r²SCAN+rVV10 single point with band energies, 2 runs (8 atoms, 162 k-points, spin-polarised): 17 s (bands at 90 k-points) and 17 s (bands at 20 k-points) on 16 vCPUs.", "Our DFT code, r²SCAN+rVV10 single point with band energies (8 atoms, 4×4×4 k-mesh, bands at 12 k-points, spin-polarised): 39 s on 4 vCPUs (Intel Xeon).", "Our DFT code, r²SCAN+rVV10+SOC single point with band energies, 2 runs (8 atoms, 4×4×4 k-mesh): 22 s (bands at 12 k-points) and 26 s (with a search for the band edges over many further k-points) on 16 vCPUs (Intel Xeon).", "Together these used 87 vCPU-minutes."]}}